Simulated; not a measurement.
{"formula": "MgVFe4", "space_group": "F-43m", "property": "Bader charges", "method": {"name": "r²SCAN, with Bader's analysis of the density", "program": "our DFT code", "known_error": "In our tests on over 100 crystals, our DFT code's and VASP's mean charges of an element differed by 0.01 e in the median, and by about 0.3 e at most, in perchlorates, where our DFT code's match a calculation with all the electrons."}, "notes": ["A Bader charge is not an oxidation state: in a salt it's usually smaller, and in an alloy it also counts how the atoms share the space.", "Our own script averages the atoms' charges, and gives any maximum of the density on a bond between two like atoms of a non-metal or metalloid to those atoms.", "Electrons between the atoms, as in an electride, count as an atom's unless the density has a maximum there.", "The remaining notes are on the crystal's structure and ground state.", "r²SCAN puts the magnetic metals Cr, Fe and Co too low in energy beside many of their compounds, so one that has been made can seem unstable, most of all where that element is among its competing phases.", "r²SCAN can give a metal moments that are too large, or that the real one lacks, and can choose the wrong order."], "values": {"mean_charges_e": {"Mg": 1.57, "V": 0.72, "Fe": -0.57}, "mean_basin_volumes_Å3": {"Mg": 5.5, "V": 13.4, "Fe": 15.4}}, "structure": {"cell": {"a": 6.852}, "sites": [["Mg", "4a", 0, 0, 0], ["V", "4c", 0.25, 0.25, 0.25], ["Fe", "16e", 0.6258, 0.6258, 0.6258]], "relaxed_in": "r²SCAN", "starting_structure": "a calculated one from the Alexandria database"}, "ground_state": {"method": "r²SCAN", "program": "our DFT code", "energy_above_hull_meV_per_atom": 116, "magnetic_order": "ferrimagnetic"}, "run_times": {"this_property": ["Our DFT code, r²SCAN single point with Bader charges (6 atoms, 10×10×10 k-mesh, spin-polarised): 35 s on 4 vCPUs (AMD EPYC)."]}}